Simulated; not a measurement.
{"formula": "Ca2Pt4Ga3Si", "space_group": "P-4m2", "property": "plasma frequency and Fermi velocity", "method": {"name": "r²SCAN", "program": "The DFT code and BoltzTraP2 26.3.1", "known_error": "In our tests on 28 metals, its plasma frequencies missed the measured ones by 13% in the median and were mostly too high, most of all in the magnets Fe and FeSn, at 1.7 and 2.6 times the measured."}, "notes": ["BoltzTraP2 interpolated the bands from 720 irreducible k-points. The sums over the Fermi surface are at 300 K, without spin–orbit coupling. The plasma frequency is Drude's, unscreened. All electrons are taken to have one mean free path λ, which isn't calculated. Correlations that make electrons heavier are left out."], "structure": {"cell": {"a": 4.169, "c": 10.526}, "sites": [["Ca", "2g", 0, 0.5, 0.2542], ["Pt", "1a", 0, 0, 0], ["Pt", "1b", 0.5, 0.5, 0], ["Pt", "2g", 0, 0.5, 0.627], ["Ga", "1c", 0.5, 0.5, 0.5], ["Ga", "2g", 0, 0.5, 0.8638], ["Si", "1d", 0, 0, 0.5]], "relaxed_in": "r²SCAN", "starting_structure": "a calculated one from the Alexandria database"}, "values": {"plasma_frequency_eV": 4.03, "rms_fermi_velocity_1e5_m_per_s": 5.12, "resistivity_times_mean_free_path_1e-16_ohm_m2": 16.3, "lowest_plasma_frequency_eV": 2.89, "highest_plasma_frequency_eV": 4.49, "resistivity_times_mean_free_path_along_best_axis_1e-16_ohm_m2": 13.1, "resistivity_times_mean_free_path_along_worst_axis_1e-16_ohm_m2": 31.7}, "ground_state": {"method": "r²SCAN", "program": "dft", "energy_above_hull_meV_per_atom": 31, "magnetic_order": "none"}, "notes_on_the_results": {"notes": ["The plasma frequency is 4.49 eV in the ab plane and 2.89 along c, with a root mean square of 4.03. On their own k-mesh, these sums have 0.43 states per eV and atom at the Fermi level.", "The resistivity times λ is 13.1 × 10⁻¹⁶ Ω m² in the ab plane and 31.7 along c, with a harmonic mean of 16.3."]}, "run_times": {"this_property": ["r²SCAN single point with band energies (10 atoms, 256 k-points, bands at 50 k-points): 25 s on 4 vCPUs (AMD EPYC).", "r²SCAN single point with band energies, 6 runs (10 atoms, 256 k-points): from 15 s (bands at 276 k-points) to 33 s (bands at 320 k-points) on 16 vCPUs (AMD EPYC), summing to 2.6 min.", "BoltzTraP2, band interpolation and Boltzmann transport, 4 runs (10 atoms, 10 bands): from 6 s (50 irreducible k-points) to 10 s (720 irreducible k-points) on 4 vCPUs (AMD EPYC), summing to 28 s.", "Together these used 45 vCPU-minutes."]}}